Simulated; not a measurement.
{"material": "amorphous SiO₂/largely crystalline HfO₂ with an oxide layer of 50% Al and 50% Ca, at 3.6×10¹⁴ cations/cm²", "family": "thinner and thicker dipole layers between amorphous silica and largely crystalline hafnia", "design": {"dopant": "Al", "codopant": "Ca", "share": 50, "cations": 4}, "added_cations_1e14_per_cm2": {"Al": 1.81, "Ca": 1.81}, "method": "Learned potentials made this structure. NEP89 quenched the two films, and PET-MAD relaxed them, and then, with every mass set to 25 u, melted the middle of the stack at 5000 K, held it at 3200 K for 4.5 ps, cooled it to 1400 K in 9 ps and then to 100 K, and relaxed it. r²SCAN at 500 eV (PAW, Γ point, dipole correction) then relaxed it for up to 12 steps, towards 0.12 eV/Å. Atoms tagged 0 stayed where the potentials put them, and those tagged 2 moved as one body. The undoped stacks' and crystalline oxides' values were calculated beforehand in the DFT code, with the same PAW files. A threshold shift is the vacuum step of a blank, which is the same stack with a layer of HfO₂, less this stack's. The blank's layer has as many cations as this one. What HSE06 adds to the blank is taken from a blank with eight. No cell was tested for whether bonds still join the silica to the hafnia.", "check_against_measurements": "At this dose the method failed its check. With La, Al and Y, mean shifts from the blank were 0.165 V off, where predicting no shift gives 0.166, though the three came out in the measured order. From the stack with no layer, which wasn't the check's zero, they were 0.05 V off. The measured values were interpolated or scaled from other doses, and the other elements and quantities are unchecked at this one. Measured with Al alone, in other stacks: +40 mV for each 10¹⁴/cm² (Suarez-Segovia et al., IEEE Electron Device Letters), and +0.12 V for 0.56 nm of its oxide (Zheng et al., IEEE Transactions on Electron Devices, 2022). No measured shift was compared for Ca.", "limits": "There is no silicon channel, gate metal or fixed charge, and the layer was put at the interface by hand. The potentials have no explicit long-range electrostatics. PET-MAD's energies favour large dipoles more than r²SCAN's do, so it probably exaggerates differences between layers. The slab's free faces can set its gap. The melt's height is fixed by an assumed volume for each oxide, which the added thickness mostly repeats.", "note": "This is one small glass. Its step scatters from glass to glass by 0.6 to 1.2 V, depending on the layer, so only the mean of many is a prediction. A state's shares are as the DFT code divides it among the atoms, and another division would give other shares.", "zero_of_the_shifts": "The blank only adds HfO₂ to HfO₂, which should shift nothing, yet its vacuum step lies 0.21 ± 0.05 V from that of the stack with no layer, for an unknown cause. So the zero of these shifts is unsure by about that much, and those from the blank were mostly more negative than the measured ones.", "threshold_shift_of_all_cells_V": {"mean": -0.305, "standard_error": 0.076, "cells": 128, "mean_from_the_stack_with_no_layer": -0.091}, "r2SCAN": {"vacuum_step_hafnia_less_silica_eV": -0.169, "slab_gap_eV": 4.142, "highest_filled_state_shares": {"O": 0.95, "Si": 0.01, "Hf": 0.03, "Al": 0.01, "Ca": 0.0}, "lowest_empty_state_shares": {"O": 0.7, "Si": 0.29, "Hf": 0.0, "Al": 0.0, "Ca": 0.01}, "threshold_shift_V": -0.891, "largest_force_left_eV_per_angstrom": 0.373, "dopants": {"Al": {"effective_coordination_number": 4.23, "oxygen_bond_angstrom": 1.79, "share_of_its_oxygens_on_Si": 0.33, "share_of_its_oxygens_on_Hf": 0.67}, "Ca": {"effective_coordination_number": 3.96, "oxygen_bond_angstrom": 2.307, "share_of_its_oxygens_on_Si": 0.5, "share_of_its_oxygens_on_Hf": 0.62}}, "Si_O_Si_bridges": 42, "oxygens_on_one_Si": 10, "O_O_bonds": 0}, "structure_from_the_learned_potentials": {"cell_angstrom": [10.5, 10.5, 27.0], "elements": "O O Si O O O O Si Si O O Si O O O Si O O Si Si Si O O Si O O O Si O O Si Si O O O O O Si Si O O O Si Si O O Si O O Si O O O O O O O O O Si O Si Si O O O O Si Si O O Si Hf O O O Hf Hf O O O Hf O Hf O Hf Hf O O Hf Hf O O O O Hf O O O O Hf Hf O Hf Hf O O O O O O O O O Hf Hf Hf Hf O O O O O Hf O O Hf O O O O Hf O O O Hf Hf O O O Hf O O O Al O Ca Ca O O O Al O", "tags": "100010111010110001101101111100110011101101010001000101011110010100001000112212121111212222222122211212122112112211121222122111111112122211221221111111111", "positions_angstrom": [[9.941, 2.361, 10.711], [0.514, 7.755, 7.831], [7.578, 5.099, 5.869], [5.448, 2.96, 7.223], [9.613, 10.283, 10.875], [6.96, 9.418, 5.652], [6.278, 2.067, 14.282], [7.845, 7.086, 13.442], [2.753, 0.426, 9.363], [1.35, 4.02, 5.285], [1.378, 8.865, 14.572], [0.034, 3.964, 6.269], [1.297, 1.081, 9.635], [4.846, 8.427, 10.831], [3.249, 5.728, 5.515], [6.077, 6.374, 8.123], [7.47, 6.648, 5.295], [9.941, 6.28, 9.729], [10.24, 0.984, 9.956], [3.808, 7.034, 6.279], [5.056, 4.882, 10.642], [7.448, 8.766, 10.584], [5.039, 7.69, 5.45], [0.292, 3.39, 11.647], [9.678, 4.606, 11.796], [7.773, 2.915, 8.538], [6.031, 4.28, 11.658], [6.266, 7.722, 10.954], [6.71, 7.757, 7.556], [0.316, 5.029, 7.461], [7.426, 1.482, 8.889], [2.666, 7.871, 14.315], [4.504, 6.445, 7.653], [2.979, 3.756, 7.356], [7.612, 5.706, 14.286], [3.308, 8.426, 12.916], [0.624, 2.77, 13.078], [4.164, 3.02, 8.18], [10.043, 6.158, 11.384], [7.716, 10.478, 12.767], [4.05, 3.232, 5.032], [1.995, 6.013, 9.205], [5.555, 2.891, 5.617], [7.985, 10.188, 11.214], [9.461, 0.794, 8.463], [3.743, 1.508, 8.589], [9.966, 0.881, 6.934], [3.194, 10.338, 10.799], [0.534, 10.145, 6.621], [2.902, 4.169, 5.765], [2.411, 9.718, 8.36], [6.055, 6.339, 9.831], [6.595, 4.036, 5.105], [6.547, 7.105, 12.394], [0.008, 2.388, 6.657], [4.978, 10.413, 12.661], [9.11, 7.067, 12.338], [1.618, 3.976, 10.886], [1.141, 6.407, 11.662], [0.559, 6.25, 8.472], [9.084, 4.483, 5.704], [4.042, 9.423, 11.865], [1.488, 8.949, 7.275], [4.604, 3.958, 9.416], [8.576, 0.774, 6.124], [6.12, 1.372, 5.442], [6.996, 5.216, 7.404], [7.029, 0.372, 6.378], [2.163, 5.518, 10.75], [2.605, 8.134, 6.389], [6.599, 0.377, 8.002], [6.583, 7.89, 5.932], [1.778, 1.934, 16.851], [3.073, 0.375, 16.414], [6.626, 5.53, 21.96], [1.707, 0.282, 20.154], [4.301, 3.816, 17.732], [2.818, 9.028, 20.436], [8.206, 3.688, 16.322], [9.484, 3.78, 19.955], [8.346, 5.435, 18.292], [1.396, 5.298, 15.826], [5.597, 9.191, 17.844], [9.597, 3.599, 17.852], [4.184, 2.032, 21.924], [1.735, 9.184, 16.579], [0.232, 0.278, 21.541], [4.237, 0.282, 19.96], [9.432, 2.031, 21.915], [2.821, 2.031, 20.444], [8.068, 5.529, 20.432], [9.431, 5.534, 21.911], [6.628, 9.024, 21.96], [3.17, 2.04, 18.376], [1.375, 2.03, 21.968], [5.483, 0.276, 21.545], [4.234, 3.778, 19.96], [3.505, 5.67, 18.174], [0.403, 1.959, 18.309], [6.953, 3.777, 20.153], [4.337, 7.494, 17.626], [5.481, 7.276, 21.538], [2.815, 3.713, 16.356], [5.482, 3.778, 21.546], [8.07, 2.028, 20.437], [5.729, 4.583, 16.725], [8.858, 2.138, 14.392], [1.704, 3.78, 20.154], [6.055, 7.136, 16.586], [3.054, 9.002, 18.277], [9.482, 7.278, 19.948], [6.954, 0.278, 20.15], [0.371, 5.189, 17.753], [8.683, 7.274, 16.505], [7.264, 1.856, 16.01], [0.229, 3.779, 21.543], [7.221, 8.871, 16.486], [2.818, 5.531, 20.438], [1.374, 5.532, 21.962], [9.486, 0.283, 19.953], [1.153, 7.175, 16.648], [4.232, 7.277, 19.954], [6.627, 2.026, 21.964], [4.504, 0.354, 17.814], [8.309, 1.924, 18.251], [10.404, 5.03, 14.613], [9.643, 0.236, 17.89], [5.595, 1.95, 17.327], [6.142, 10.296, 15.44], [2.451, 6.281, 14.393], [3.505, 8.137, 15.79], [0.229, 7.279, 21.535], [8.236, 9.155, 18.31], [1.701, 7.28, 20.143], [4.184, 9.027, 21.91], [8.068, 9.028, 20.43], [7.401, 5.585, 16.367], [8.444, 0.156, 16.227], [6.952, 7.278, 20.143], [1.376, 9.026, 21.96], [10.021, 7.088, 17.913], [9.433, 9.03, 21.905], [4.182, 5.532, 21.915], [0.524, 0.352, 16.239], [10.166, 3.284, 14.489], [0.358, 3.143, 16.097], [7.433, 3.62, 13.104], [9.643, 10.326, 14.257], [3.723, 5.647, 11.156], [7.319, 0.917, 10.387], [7.912, 8.384, 14.383], [6.195, 0.369, 13.762], [0.304, 9.037, 18.067]]}, "structure_after_r2SCAN": {"cell_angstrom": [10.5, 10.5, 27.0], "elements": "O O Si O O O O Si Si O O Si O O O Si O O Si Si Si O O Si O O O Si O O Si Si O O O O O Si Si O O O Si Si O O Si O O Si O O O O O O O O O Si O Si Si O O O O Si Si O O Si Hf O O O Hf Hf O O O Hf O Hf O Hf Hf O O Hf Hf O O O O Hf O O O O Hf Hf O Hf Hf O O O O O O O O O Hf Hf Hf Hf O O O O O Hf O O Hf O O O O Hf O O O Hf Hf O O O Hf O O O Al O Ca Ca O O O Al O", "tags": "100010111010110001101101111100110011101101010001000101011110010100001000112212121111212222222122211212122112112211121222122111111112122211221221111111111", "positions_angstrom": [[9.992, 2.39, 10.645], [0.514, 7.755, 7.831], [7.578, 5.099, 5.869], [5.448, 2.96, 7.223], [9.794, 10.274, 10.872], [6.96, 9.418, 5.652], [6.631, 1.876, 14.191], [7.89, 6.915, 13.228], [2.8, 0.414, 9.358], [1.35, 4.02, 5.285], [1.941, 8.596, 14.171], [0.034, 3.964, 6.269], [1.359, 1.096, 9.624], [5.198, 8.659, 10.474], [3.249, 5.728, 5.515], [6.077, 6.374, 8.123], [7.47, 6.648, 5.295], [9.971, 6.25, 9.706], [10.306, 0.998, 9.928], [3.808, 7.034, 6.279], [5.106, 4.878, 10.615], [7.756, 8.632, 10.477], [5.039, 7.69, 5.45], [0.459, 3.396, 11.522], [9.829, 4.586, 11.756], [7.699, 2.896, 8.706], [6.054, 4.238, 11.623], [6.45, 7.717, 10.787], [6.71, 7.757, 7.556], [0.316, 5.029, 7.461], [7.459, 1.415, 8.941], [3.243, 7.625, 13.946], [4.504, 6.445, 7.653], [2.979, 3.756, 7.356], [7.898, 5.45, 13.924], [3.791, 8.166, 12.509], [0.933, 2.771, 12.894], [4.164, 3.02, 8.18], [10.153, 6.142, 11.347], [7.941, 10.278, 12.747], [4.05, 3.232, 5.032], [2.044, 6.096, 9.117], [5.555, 2.891, 5.617], [8.178, 10.048, 11.19], [9.461, 0.794, 8.463], [3.743, 1.508, 8.589], [9.966, 0.881, 6.934], [3.329, 10.354, 10.766], [0.534, 10.145, 6.621], [2.902, 4.169, 5.765], [2.411, 9.718, 8.36], [6.129, 6.306, 9.78], [6.595, 4.036, 5.105], [6.59, 7.017, 12.201], [0.008, 2.388, 6.657], [5.217, 10.362, 12.604], [9.195, 7.08, 12.217], [1.705, 4.021, 10.668], [1.243, 6.428, 11.586], [0.559, 6.25, 8.472], [9.084, 4.483, 5.704], [4.346, 9.43, 11.67], [1.488, 8.949, 7.275], [4.618, 3.959, 9.398], [8.576, 0.774, 6.124], [6.12, 1.372, 5.442], [6.996, 5.216, 7.404], [7.029, 0.372, 6.378], [2.253, 5.567, 10.642], [2.605, 8.134, 6.389], [6.599, 0.377, 8.002], [6.583, 7.89, 5.932], [2.418, 1.779, 16.363], [3.612, 0.204, 15.889], [7.294, 5.364, 21.508], [2.375, 0.116, 19.702], [4.992, 3.53, 17.313], [3.486, 8.863, 19.984], [9.116, 3.666, 15.84], [10.152, 3.614, 19.504], [9.034, 5.295, 17.861], [2.053, 5.124, 15.461], [6.179, 8.877, 17.646], [10.374, 3.486, 17.47], [4.851, 1.866, 21.472], [2.302, 9.054, 16.102], [0.899, 0.112, 21.089], [4.905, 0.116, 19.508], [10.1, 1.865, 21.463], [3.489, 1.865, 19.993], [8.736, 5.363, 19.98], [10.098, 5.368, 21.459], [7.295, 8.859, 21.508], [3.789, 1.841, 17.893], [2.042, 1.864, 21.516], [6.15, 0.11, 21.093], [4.902, 3.613, 19.509], [4.205, 5.41, 17.725], [1.037, 1.781, 17.832], [7.621, 3.611, 19.701], [4.863, 7.282, 17.266], [6.149, 7.111, 21.086], [3.536, 3.51, 15.916], [6.15, 3.612, 21.094], [8.737, 1.863, 19.986], [6.642, 3.974, 16.271], [9.2, 2.183, 13.988], [2.372, 3.614, 19.703], [6.615, 6.786, 16.415], [3.638, 8.883, 17.809], [10.149, 7.112, 19.497], [7.622, 0.112, 19.699], [1.093, 5.066, 17.43], [9.275, 7.156, 16.062], [7.768, 2.043, 15.849], [0.897, 3.613, 21.092], [7.681, 8.702, 16.225], [3.486, 5.365, 19.986], [2.041, 5.366, 21.51], [10.153, 0.117, 19.501], [1.86, 7.006, 16.303], [4.9, 7.111, 19.502], [7.294, 1.86, 21.512], [5.117, 0.055, 17.256], [8.942, 1.873, 17.781], [10.936, 5.109, 14.398], [10.189, 0.11, 17.394], [6.216, 1.715, 17.194], [6.284, 10.074, 15.451], [3.096, 6.029, 13.992], [4.123, 7.952, 15.356], [0.897, 7.113, 21.084], [8.875, 9.008, 17.878], [2.368, 7.114, 19.692], [4.852, 8.861, 21.459], [8.736, 8.862, 19.978], [8.05, 5.451, 16.006], [8.81, 0.104, 15.809], [7.62, 7.113, 19.691], [2.043, 8.86, 21.508], [10.656, 6.964, 17.461], [10.101, 8.864, 21.454], [4.85, 5.366, 21.464], [1.03, 0.241, 15.734], [10.436, 3.404, 14.323], [1.057, 3.084, 15.652], [7.644, 3.293, 12.694], [10.104, 10.657, 13.877], [3.803, 5.716, 11.049], [7.438, 0.78, 10.413], [7.783, 8.133, 14.229], [6.433, 0.179, 13.787], [0.878, 8.923, 17.562]]}, "run_times": ["melt and quench of 2 cells with the learned potential PET-MAD, 64 runs (153 atoms): 3,004 to 7,152 s each on 4 vCPUs (AMD EPYC).", "r²SCAN relaxation, 128 runs (153 atoms): 80 to 699 s each on 16 vCPUs (AMD EPYC, Intel Xeon).", "HSE06 single point, 4 runs (153 atoms): 375 to 753 s each on 16 vCPUs (AMD EPYC, Intel Xeon)."]}